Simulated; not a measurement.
{"formula": "ScInSnI6", "space_group": "P312", "property": "Mössbauer parameters", "of": {"nucleus": "119Sn"}, "method": {"name": "r²SCAN+rVV10", "program": "dft", "known_error": "In our tests its isomer shifts missed 27 measured ones by 0.12 mm/s on average, and its splittings were typically a quarter off, and too large for tin(II)."}, "notes": ["The parameters are for atoms at rest. Velocities are for the γ ray of 23.87 keV. The splitting has the sign of eQVzz, for the excited level's tabulated quadrupole moment Q of −132 mb (Stone, IAEA, INDC(NDS)-0833, 2021).", "The isomer shift is against CaSnO₃ or SnO₂, from the density at the nucleus by a straight line that is fitted to the measured shifts of 27 sites. How well it ranks similar crystals hasn't been tested.", "Spin–orbit coupling is left out, which can move the gradients at and beside In, Sn and I. In our tests it moved some heavy elements' by next to nothing, and Bi's in Bi₂Se₃ by over half.", "The remaining notes are on the crystal's structure and ground state.", "The gap of a halide in r²SCAN+rVV10 is typically 25 to 35% too narrow, by our tests.", "With spin–orbit coupling a gap in r²SCAN+rVV10 is usually too narrow, so it needn't be nearer the real one than the gap without."], "values": {"sites": {"Sn": {"isomer_shift_mm_per_s": 3.98, "quadrupole_splitting_mm_per_s": -0.03, "Vzz_1e21_V_per_m2": 0.33, "asymmetry": 0, "Vzz_axis": "along c"}}}, "structure": {"cell": {"a": 7.764, "c": 7.182}, "sites": [["Sc", "1a", 0, 0, 0], ["In", "1d", "1/3", "2/3", 0.5], ["Sn", "1e", "2/3", "1/3", 0], ["I", "6l", 0.3093, 0.0162, 0.2378]], "relaxed_in": "r²SCAN+rVV10", "starting_structure": "a calculated one from the Alexandria database"}, "ground_state": {"method": "r²SCAN+rVV10", "program": "dft", "energy_above_hull_meV_per_atom": 40, "magnetic_order": "none"}, "notes_on_the_results": {"notes": ["By Löwdin's projections, Sn's valence shell holds 1.95 s and 1.69 p electrons, of which the p orbital along the axis of Vzz holds 0.56 electrons, and the two across it 0.57 each on average. These counts move charge from anions to cations, so they compare only between sites with like neighbours, and to about 0.03 electron. In our tests an imbalance of under 0.2 electron followed the gradient poorly. In a few test crystals an s electron was worth about +3.6 mm/s of shift, and a p electron −0.4."]}, "run_times": {"this_property": ["r²SCAN+rVV10 single point with electric field gradients (9 atoms, 150 k-points): 53 s on 4 vCPUs (Intel Xeon).", "r²SCAN+rVV10 single point (9 atoms, 150 k-points): 84 s on 4 vCPUs (Intel Xeon).", "Together these used 9.1 vCPU-minutes."]}}